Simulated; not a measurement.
{"title": "On MgF₂(110), one Mg atom takes 1 I in exchange for the surface's halide", "sort": "ligand exchange", "process": "A model of a step in thermal atomic layer etching. Materials and reagents are varied systematically, so this pair needn't be a known or workable etch.", "surface": "MgF₂(110). The reacting atom is one of the top Mg atoms, chosen for its low coordination. It starts with 5 F as neighbours, of which no F is terminal.", "notation": "Each energy is that of its equation's right side less the left, so it's negative where energy is released. What isn't in square brackets is a gas.", "series": [{"series": "On fluorides and fluorinated surfaces, a metal atom takes 1 I in exchange for the surface's halide", "what_changes": "the surface", "here": "MgF₂(110)"}, {"series": "On the (110) face of a rutile difluoride, a metal atom takes 1 I in exchange for the surface's halide", "what_changes": "the compound", "here": "MgF₂"}, {"series": "On MgF₂(110), one Mg atom takes 1 of an anionic ligand in exchange for the surface's halide", "what_changes": "the ligand", "here": "I"}, {"series": "On MgF₂(110), one Mg atom takes one I after another", "what_changes": "their number", "here": 1}], "method": {"slab": "The slab was cut from the crystal, at r²SCAN+rVV10's lattice, as a stoichiometric and nonpolar one whose ending the learned potential PET-MAD chose. Both its sides were relaxed in r²SCAN+rVV10 before its lowest atoms were held. For this record DFT relaxed all but the 40 held atoms of the slab's 144 (Mg₄₈F₉₆), in a periodic cell of 13.02 by 13.78 Å at 62° (1.58 nm²) that is 30 Å high.", "dft": "Plane-wave PAW DFT in our DFT code, with a cutoff of 570 eV (around which the plane waves fade out), the Γ point alone, Gaussian smearing of 0.02 eV and a dipole correction. Each gas is one molecule in a box, at the same cutoff. Structures were converged on r²SCAN+rVV10's own forces, to 0.03 eV/Å unless a doubt says otherwise, by our optimiser, in which a learned potential only chooses the next point. Each energy is then a single point with a search for lower electronic states, magnetic ones included. The values in HSE06-D3(BJ), rev-vdW-DF2, RPBE and ωB97M-V are such single points on r²SCAN+rVV10's structures, and not those methods' own minima or saddles. RPBE has no dispersion term, so can put a state that dispersion binds, as it does a large adsorbed molecule, far too high.", "search": "Each changed surface was searched with the potential PET-MAD-S 1.6, learned from r²SCAN without spin, with D3(BJ) added, in 144 to 528 relaxations from random starts, short hot dynamics, ligands placed anew and hops of anions. Only forms in which every ligand is whole and bonded to the reacting atom, and no other metal atom has moved by over 1.6 Å, were counted. Those counts include a deeper search, from new starts and with more moves of anions, for the surface without its Mg atom and 2 F. The vacancy was also searched without the limit on moves. Molecules' shapes and spins were searched with the learned potential OrbMol-v2. DFT relaxed the lowest one or few of each, and its own lowest is given. A lower form may exist.", "crystal": "The bulk crystal is MgF₂ in the space group P4_2/mnm, relaxed in r²SCAN+rVV10, with a 5×5×7 mesh of k-points."}, "known_errors": ["This sort missed our check against the temperatures at which chlorosilanes and TiCl₄ begin to etch fluoride powders, which tests only an order. Over 17 cases, the energy of an atom's whole removal from one flat face in r²SCAN+rVV10 put 28 of 38 like pairs (74%) in the measured order, where the mark was 75% and chance gives 50%. Those cases rest on seven slabs, and no other ligand or sort of surface was tested.", "A search with twice the effort and another seed led DFT to a form of one of the changed surfaces over 0.1 eV lower in 11 of 46 repeated cases (by up to 1.33 eV). Those repeats were made without any deeper search. On halides, slabs with 1.5 to 2.1 times the atoms changed 12 cases' energies by 0.076 eV on average (2.1% of their mean size), and by at most 0.22. VASP, on the same structures and where it found the same total moments, changed 26 cases' energies by 0.035 eV on average (1.3% of their mean size), and by at most 0.18. A finer k-mesh changed 24 cases' energies by 0.007 eV on average (0.2% of their mean size), and by at most 0.08.", "With two or more ligands on the atom, one search alone can miss a far lower form. ", "Molecules and crystals passed our check of the changes between like cases, against measured or tabulated enthalpies, which include the vibrations that these energies lack. r²SCAN+rVV10's mean errors, with their shares of the enthalpies' mean size, were 0.17 eV (5%) for 19 sublimations of halides, 0.10 eV (9%) for 13 gaseous dimers and adducts, 0.31 eV (33%) for 9 gas reactions that each exchange two to four F for Cl (half of it from InF₃ alone) and 0.33 eV (35%) for 4 reactions that form gaseous acetylacetonates. In the first two groups its values mostly lie above the enthalpies. On r²SCAN+rVV10's structures the four shares were 4, 8, 50 and 52% in HSE06-D3(BJ); 11, 10, 39 and 46% in rev-vdW-DF2; 43, 42, 41 and 53% in RPBE; 4, 5, 35 and 24% in ωB97M-V.", "Energies are electronic ones, extrapolated to no smearing, with no zero-point, thermal or entropy terms and no spin–orbit coupling. They hold for this slab and coverage, and the slab's size wasn't varied for this case.", "These are differences between minima. No barrier was calculated, nor any decomposition of the ligands, and each gas is the one written molecule, though some would condense or form larger ones."], "values": [{"quantity": "energy to take up the last ligand from its acid", "definition": "[the starting surface] + HI → [the surface with 1 I on its Mg atom and 1 F fewer] + HF", "eV": {"r²SCAN+rVV10": 0.55, "HSE06-D3(BJ)": 0.31, "rev-vdW-DF2": 0.64, "RPBE": 0.83, "ωB97M-V": 0.48}, "agreement": "The 4 methods with dispersion agree on the sign, and span 0.33 eV, or 60% of r²SCAN+rVV10's value. RPBE, without dispersion, has the same sign as r²SCAN+rVV10."}, {"quantity": "energy for the atom to leave with its ligands", "definition": "[the surface with 1 I on its Mg atom and 1 F fewer] → [the surface without its Mg atom and 2 F] + MgFI", "eV": {"r²SCAN+rVV10": 5.37, "HSE06-D3(BJ)": 5.26, "rev-vdW-DF2": 4.59, "RPBE": 3.29, "ωB97M-V": 5.18}, "agreement": "The 4 methods with dispersion agree on the sign, and span 0.78 eV, or 15% of r²SCAN+rVV10's value. RPBE, without dispersion, has the same sign as r²SCAN+rVV10."}, {"quantity": "energy for the atom to leave as its plain halide", "definition": "[the starting surface] → [the surface without its Mg atom and 2 F] + MgF₂", "eV": {"r²SCAN+rVV10": 6.21, "HSE06-D3(BJ)": 5.95, "rev-vdW-DF2": 5.42, "RPBE": 4.37, "ωB97M-V": 5.95}, "agreement": "The 4 methods with dispersion agree on the sign, and span 0.79 eV, or 13% of r²SCAN+rVV10's value. RPBE, without dispersion, has the same sign as r²SCAN+rVV10."}, {"quantity": "energy of the whole removal from this site", "definition": "[the starting surface] + HI → [the surface without its Mg atom and 2 F] + MgFI + HF", "eV": {"r²SCAN+rVV10": 5.92, "HSE06-D3(BJ)": 5.57, "rev-vdW-DF2": 5.24, "RPBE": 4.12, "ωB97M-V": 5.67}, "agreement": "The 4 methods with dispersion agree on the sign, and span 0.68 eV, or 11% of r²SCAN+rVV10's value. RPBE, without dispersion, has the same sign as r²SCAN+rVV10."}, {"quantity": "energy of the vacancy's healing", "definition": "[the surface without its Mg atom and 2 F] → [the surface without its Mg atom and 2 F, with its other metal atoms free to change sites]", "eV": {"HSE06-D3(BJ)": -0.99, "rev-vdW-DF2": -1.0, "RPBE": -0.99, "ωB97M-V": -1.03}}, {"quantity": "energy of the whole removal from the bulk crystal", "definition": "[one Mg atom's share of the bulk crystal] + HI → MgFI + HF", "eV": {"r²SCAN+rVV10": 4.08, "HSE06-D3(BJ)": 3.85, "rev-vdW-DF2": 3.63, "RPBE": 2.79, "ωB97M-V": 3.89}, "agreement": "The 4 methods with dispersion agree on the sign, and span 0.45 eV, or 11% of r²SCAN+rVV10's value. RPBE, without dispersion, has the same sign as r²SCAN+rVV10."}, {"quantity": "energy to take up the last ligand from another reagent", "definition": "[the starting surface] + SiI₄ → [the surface with 1 I on its Mg atom and 1 F fewer] + SiFI₃", "eV": {"r²SCAN+rVV10": -0.02, "HSE06-D3(BJ)": -0.07, "rev-vdW-DF2": 0.14, "RPBE": 0.35, "ωB97M-V": -0.09}, "agreement": "The 4 methods with dispersion disagree on the sign, and span 0.23 eV."}, {"quantity": "energy of the whole removal from this site by that reagent", "definition": "[the starting surface] + SiI₄ → [the surface without its Mg atom and 2 F] + MgFI + SiFI₃", "eV": {"r²SCAN+rVV10": 5.35, "HSE06-D3(BJ)": 5.19, "rev-vdW-DF2": 4.74, "RPBE": 3.64, "ωB97M-V": 5.09}, "agreement": "The 4 methods with dispersion agree on the sign, and span 0.61 eV, or 11% of r²SCAN+rVV10's value. RPBE, without dispersion, has the same sign as r²SCAN+rVV10."}], "notes": ["The energies of leaving and removal are to the vacancy at the atom's own site. Adding the energy of healing gives them once its neighbours have moved."], "states": {"about": "All of these are r²SCAN+rVV10's, unless a key names another method. An atom's number is its place in the cell, and a bonded neighbour is any atom within about 1.3 times the sum of the covalent radii. A slab's gap and edges are those of the whole thin slab at its k-points, surface states and underside included, so they aren't the material's own. Where a molecule has no bound empty level, its LUMO is a state of its box. The dipole is the whole cell's, and is positive where its positive end is on top. Numbers differ from state to state. Positions are those of the reacting atom, its ligands and their bonded neighbours, or of the atoms around a vacancy, with the vacuum along +z.", "each": [{"state": "the starting surface", "formula": "Mg₄₈F₉₆", "bonded_neighbours_Å": {"Mg47": "F111 1.91, F96 1.96, F128 1.96, F121 1.96, F118 1.96"}, "bonds_that_tie_it_to_the_surface_Å": {"Mg47": [1.91, 1.96, 1.96, 1.96, 1.96]}, "bader_charges_e": {"Mg47": 1.8}, "gap_eV": {"r²SCAN+rVV10": 6.8, "HSE06-D3(BJ)": 8.13}, "band_edges_from_the_vacuum_eV": {"r²SCAN+rVV10": {"highest_filled": -9.19, "lowest_empty": -2.39}, "HSE06-D3(BJ)": {"highest_filled": -10.33, "lowest_empty": -2.2}}, "dipole_e_Å": 0.01, "positions_Å": "Mg47 3.25 3.04 13.72; F96 2.03 4.55 13.90; F111 3.25 3.04 11.81; F118 4.48 1.52 13.90; F121 4.49 4.55 13.90; F128 2.03 1.52 13.91"}, {"state": "the surface with 1 I on its Mg atom and 1 F fewer", "formula": "Mg₄₈IF₉₅", "other_starts_relaxed_by_dft_lie_higher_by_eV": [0.0], "bonded_neighbours_Å": {"Mg47": "F111 1.98, F96 2.00, F128 2.00, F121 2.01, F118 2.01, I144 3.11"}, "bonds_that_tie_it_to_the_surface_Å": {"Mg47": [1.98, 2.0, 2.0, 2.01, 2.01]}, "ligands'_bonds_to_metal_atoms_Å": ["I: I144–Mg34 2.92, I144–Mg36 2.92, I144–Mg47 3.11"], "rise_from_its_starting_place_Å": 0.09, "bader_charges_e": {"Mg47": 1.79, "I144": -0.79}, "gap_eV": {"r²SCAN+rVV10": 4.45, "HSE06-D3(BJ)": 5.11}, "band_edges_from_the_vacuum_eV": {"r²SCAN+rVV10": {"highest_filled": -7.02, "lowest_empty": -2.57}, "HSE06-D3(BJ)": {"highest_filled": -7.48, "lowest_empty": -2.38}}, "dipole_e_Å": -0.16, "positions_Å": "Mg34 6.53 1.41 13.86; Mg36 6.53 4.66 13.86; Mg47 3.44 3.04 13.81; F96 2.13 4.53 14.00; F111 3.22 3.04 11.84; F118 4.57 1.40 13.54; F121 4.57 4.67 13.54; F128 2.13 1.54 14.00; I144 5.57 3.04 16.08"}, {"state": "HI", "formula": "HI", "bonded_neighbours_Å": {"H1": "I2 1.61"}, "bader_charges_e": {"H1": -0.06, "I2": 0.06}}, {"state": "HF", "formula": "HF", "bonded_neighbours_Å": {"H1": "F2 0.92"}, "bader_charges_e": {"H1": 0.72, "F2": -0.72}}, {"state": "the surface without its Mg atom and 2 F", "formula": "Mg₄₇F₉₄", "other_starts_relaxed_by_dft_lie_higher_by_eV": [0.09, 0.3], "bonded_neighbours_Å": {"F109": "Mg31 1.88, Mg29 1.89", "F94": "Mg47 1.87, Mg22 1.88", "F116": "Mg46 1.85, Mg34 1.88", "F125": "Mg20 1.86, Mg46 1.88", "Mg47": "F94 1.87, F131 1.89, F112 1.94, F97 2.03, F121 2.07", "Mg36": "F130 1.87, F131 1.88, F117 1.92, F119 2.04, F118 2.06", "Mg22": "F94 1.88, F127 1.89, F96 1.94, F126 1.98, F95 2.09", "Mg20": "F125 1.86, F133 1.90, F124 1.94, F126 1.99, F93 2.02"}, "gap_eV": {"r²SCAN+rVV10": 6.23, "HSE06-D3(BJ)": 7.53}, "dipole_e_Å": 0.28, "positions_Å": "Mg20 -0.02 1.34 13.72; Mg22 0.05 4.73 13.71; Mg36 6.48 4.38 13.76; Mg47 3.29 5.99 13.79; F94 1.91 4.73 13.98; F109 3.29 3.06 11.81; F116 4.62 1.34 13.96; F125 1.82 1.34 13.99"}, {"state": "MgFI", "formula": "MgIF", "bonded_neighbours_Å": {"Mg1": "F2 1.74, I3 2.53"}, "bader_charges_e": {"Mg1": 1.7, "F2": -0.89, "I3": -0.81}, "homo_lumo_gap_eV": {"r²SCAN+rVV10": 4.95, "HSE06-D3(BJ)": 5.27}, "positions_Å": "Mg1 8.00 7.95 8.11; F2 8.00 7.74 6.39; I3 8.01 8.27 10.62"}, {"state": "MgF₂", "formula": "MgF₂", "bonded_neighbours_Å": {"Mg1": "F3 1.74, F2 1.74"}, "bader_charges_e": {"Mg1": 1.78, "F3": -0.89}}, {"state": "the surface without its Mg atom and 2 F, with its other metal atoms free to change sites", "formula": "Mg₄₇F₉₄", "bonded_neighbours_Å": {"Mg22": "F95 1.91, F110 1.92, F120 1.97, F117 1.98, F127 1.99", "F110": "Mg22 1.92, Mg29 1.98, Mg31 1.99", "F117": "Mg46 1.95, Mg22 1.98, Mg34 2.05", "F95": "Mg22 1.91, Mg47 1.91", "F127": "Mg46 1.99, Mg22 1.99, Mg20 2.01", "F120": "Mg22 1.97, Mg47 1.97, Mg36 1.98", "Mg20": "F94 1.87, F133 1.90, F126 1.96, F93 2.01, F127 2.01", "Mg24": "F97 1.87, F128 1.90, F100 1.96, F99 2.01, F98 2.01"}, "gap_eV": {"r²SCAN+rVV10": 6.66, "HSE06-D3(BJ)": 7.96}, "dipole_e_Å": 0.46}, {"state": "SiI₄", "formula": "SiI₄", "bonded_neighbours_Å": {"Si1": "I5 2.44, I3 2.44, I2 2.44, I4 2.44"}, "bader_charges_e": {"Si1": 2.04, "I5": -0.51}}, {"state": "SiFI₃", "formula": "SiI₃F", "bonded_neighbours_Å": {"Si1": "F2 1.58, I5 2.42, I3 2.42, I4 2.42"}, "bader_charges_e": {"Si1": 2.5, "F2": -0.87, "I5": -0.54}}]}, "run_times": ["r²SCAN+rVV10 relaxation in our DFT code, with the learned potential PET-MAD choosing the steps, 7 runs (141 to 144 atoms): 34 to 82 s each on 16 vCPUs (AMD EPYC, Intel Xeon).", "r²SCAN+rVV10 single point in our DFT code, with a search for lower electronic states, 7 runs (141 to 144 atoms): 56 to 86 s each on 16 vCPUs (AMD EPYC).", "search for low forms with the learned potential PET-MAD and D3(BJ), 5 runs (141 to 144 atoms): 1,052 to 3,923 s each on 16 vCPUs (AMD EPYC, Intel Xeon).", "search for low forms with the learned potential PET-MAD and D3(BJ) (144 atoms): 3,133 s on 32 vCPUs (AMD EPYC).", "rev-vdW-DF2 single point in our DFT code, with a search for lower electronic states, 4 runs (141 to 144 atoms): 37 to 185 s each on 16 vCPUs (AMD EPYC, Intel Xeon).", "RPBE single point in our DFT code, with a search for lower electronic states, 4 runs (141 to 144 atoms): 31 to 58 s each on 16 vCPUs (AMD EPYC).", "HSE06-D3(BJ) single point in our DFT code, with a search for lower electronic states (144 atoms): 17 s on one H100.", "ωB97M-V single point in our DFT code, with a search for lower electronic states, 3 runs (141 to 144 atoms): 32 to 34 s each on one H200.", "HSE06-D3(BJ) single point in our DFT code, with a search for lower electronic states (144 atoms): 300 s on 16 vCPUs (AMD EPYC).", "ωB97M-V single point in our DFT code, with a search for lower electronic states (144 atoms): 1,577 s on 16 vCPUs (AMD EPYC).", "search for a molecule's low forms with the learned potential OrbMol-v2, 6 runs (2 to 5 atoms): 9 to 19 s each on 8 vCPUs (AMD EPYC).", "r²SCAN+rVV10 relaxation of a molecule in our DFT code, with the learned potential OrbMol-v2 choosing the steps, 6 runs (2 to 5 atoms): 12 to 31 s each on 16 vCPUs (AMD EPYC, Intel Xeon).", "r²SCAN+rVV10 single point of a molecule in our DFT code, with a search for lower electronic states, 6 runs (2 to 5 atoms): 31 to 206 s each on 8 vCPUs (AMD EPYC, Intel Xeon).", "rev-vdW-DF2 single point of a molecule in our DFT code, with a search for lower electronic states, 6 runs (2 to 5 atoms): 17 to 45 s each on 8 vCPUs (AMD EPYC, AMD EPYC 9755).", "RPBE single point of a molecule in our DFT code, with a search for lower electronic states, 6 runs (2 to 5 atoms): 9 to 26 s each on 8 vCPUs (AMD EPYC).", "HSE06-D3(BJ) single point of a molecule in our DFT code, with a search for lower electronic states, 4 runs (2 to 3 atoms): 19 to 54 s each on 8 vCPUs (AMD EPYC).", "ωB97M-V single point of a molecule in our DFT code, with a search for lower electronic states, 4 runs (2 to 3 atoms): 62 to 102 s each on 8 vCPUs (AMD EPYC).", "HSE06-D3(BJ) single point in our DFT code, with a search for lower electronic states, 2 runs (141 atoms): 14 to 17 s each on one H200.", "HSE06-D3(BJ) single point of a molecule in our DFT code, with a search for lower electronic states, 2 runs (5 atoms): 11 to 17 s each on one H200.", "ωB97M-V single point of a molecule in our DFT code, with a search for lower electronic states, 2 runs (5 atoms): 18 to 20 s each on one H200.", "r²SCAN+rVV10 single point of the bulk crystal in our DFT code, with a search for lower electronic states (6 atoms): 4 s on 16 vCPUs (AMD EPYC).", "rev-vdW-DF2 single point of the bulk crystal in our DFT code, with a search for lower electronic states (6 atoms): 4 s on 16 vCPUs (AMD EPYC).", "RPBE single point of the bulk crystal in our DFT code, with a search for lower electronic states (6 atoms): 3 s on 16 vCPUs (AMD EPYC).", "HSE06-D3(BJ) single point of the bulk crystal in our DFT code, with a search for lower electronic states (6 atoms): 53 s on 16 vCPUs (AMD EPYC).", "ωB97M-V single point of the bulk crystal in our DFT code, with a search for lower electronic states (6 atoms): 18 s on one H200."]}